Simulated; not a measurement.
{"formula": "Eu4OBr6", "space_group": "P6_3mc", "property": "spontaneous polarisation and its reversal", "method": {"name": "r²SCAN+rVV10, with a search for a non-polar structure from which the Berry phase could be followed, at 0 K", "program": "The DFT code, with our own scripts for that search", "known_error": "The error of these figures isn't known, since our tests against measurement counted no such run."}, "notes": ["Of four far references that were found, DFT was given only the two that a learned potential, PET-OMat, chose after relaxing each itself. No value here is the potential's.", "References were sought only in the crystal's primitive cell. An antipolar order that needs a larger cell wasn't tried, and could lie far lower, even below the crystal.", "The remaining notes are on the crystal's structure and ground state.", "r²SCAN can make the volume of a compound of divalent Eu 5% too small.", "r²SCAN puts europium's filled 4f states too high, so the real gap may be much wider than r²SCAN's.", "r²SCAN+rVV10 can choose the wrong magnetic order, or give one to a crystal that really has none."], "caution": "Some of these results are doubtful; see the notes after them.", "structure": {"cell": {"a": 9.734, "c": 7.421}, "sites": [["Eu", "2b", "1/3", "2/3", 0], ["Eu", "6c", 0.2002, 0.7998, 0.4151], ["O", "2b", "1/3", "2/3", 0.3149], ["Br", "6c", 0.1376, 0.8624, 0.028], ["Br", "6c", 0.4668, 0.5332, 0.7102]], "relaxed_in": "r²SCAN+rVV10", "starting_structure": "a measured one from the Crystallography Open Database"}, "values": {"spontaneous_polarisation_μC_per_cm2": null, "switching_barrier_upper_bound_meV_per_atom": null, "polar_well_depth_upper_bound_meV_per_atom": null, "ideal_switching_field_upper_bound_MV_per_cm": null}, "ground_state": {"method": "r²SCAN+rVV10", "program": "dft", "energy_above_hull_meV_per_atom": 0, "magnetic_order": "ferromagnetic"}, "notes_on_the_results": {"notes": ["No polarisation or barrier is given. The reference is a non-polar structure halfway to the reversed crystal, but it came out with no gap, or one under 0.15 eV, which in a magnet may be a failing of the calculation. Each atom is taken straight to a nearby place of its kind in the reversed copy, so routes on which a group turns far, and most on which layers slide, aren't tried.", "Relaxed with its symmetry held, the reference has space group P6_3/mmc, and came out 135 meV per atom above the crystal.", "With its own axes and origin, it has a = 9.95 Å and c = 7.048 Å, with Eu at 2c (1/3, 2/3, 0.25), Eu at 6h (0.7991, 0.5982, 0.25), O at 2d (1/3, 2/3, 0.75), Br at 6g (0.5, 0, 0) and Br at 6h (0.1418, 0.2836, 0.25).", "This reference did relax, but we give no depth for the polar well where a calculation on its route failed or is in doubt.", "The search went on to far references, which take a large shear, or a shift of over 1.2 Å for some atom or 0.56 Å as a root mean square. Their paths' values are printed only for comparison, since a real crystal may well not switch by so long a route.", "A far one, in space group Cmce, lies 181 meV per atom above the crystal. Its unrelaxed path's barrier is 206 meV per atom, and it carries 34.4 μC/cm²."]}, "run_times": {"this_property": ["r²SCAN+rVV10 relaxation, 6 runs (22 atoms, spin-polarised): from 18 s (3×3×3 k-mesh, 6 steps) to 82 s (16 k-points, 14 steps) on 16 vCPUs (AMD EPYC), summing to 3.6 min.", "r²SCAN+rVV10 single point, 3 runs (22 atoms, spin-polarised): from 22 s (72 k-points) to 32 s (175 k-points) on 16 vCPUs (AMD EPYC), summing to 83 s.", "The learned potential PET-OMat, screening of polarisation-switching paths (22 atoms, 4 paths): 31 s on 4 vCPUs (AMD EPYC).", "r²SCAN+rVV10 single point with band energies, 2 runs (22 atoms, 72 k-points, spin-polarised): 37 s (bands at 8 k-points) and 66 s (bands at 63 k-points) on 16 vCPUs (AMD EPYC).", "r²SCAN+rVV10 single point with Berry-phase polarisation, 11 runs (22 atoms, 36 k-points, spin-polarised): 23 to 33 s each on 16 vCPUs (AMD EPYC), summing to 5.0 min.", "Together these used 3.2 vCPU-hours."]}}